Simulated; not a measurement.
{"formula": "BaAu11Sn", "space_group": "C2/m", "property": "orbital make-up of the electronic states", "method": {"name": "r²SCAN, with Löwdin's projections of the states", "program": "our DFT code", "known_error": "In our tests on 61 crystals, our DFT code and VASP agreed within 0.05 eV on a centre and 1 point on a share nine times in ten, but another choice of orbitals often changes a share by 10 to 60% of itself, and typically moves a centre by 0.1 eV, or by 0.3 for an early metal's d and 0.7 for a metal's p."}, "notes": ["Our DFT code projects the states on free atoms' orbitals, made orthogonal by Löwdin's method, and our own script averages over energy, so counts and shares are approximate.", "A shell's centre is the mean energy of the middle 80% of its filled states, over all its element's atoms, and its marks are the means around their 10% and 90% points. Its count includes its share of the bonds, so a formally empty shell has one too.", "Energies are from the Fermi level, and states are counted down to −12 eV, or −17 for Ba 5p, Sn 5s and Sn 5p. A shell may have gaps between its marks, so its centre is a mean and needn't be a level. Weight in a distant band can pull a mark far out, and the centre too.", "Densities of states are of both spins, and are converged to about 5%, except beside narrow peaks and in dips. Those at the Fermi level are averaged over about 0.1 eV, so beside a steep edge they take in its tail.", "The empty d shell of Ba is projected on for the shares, and not for the counts.", "The d shell of Ba is wide enough to take in part of the neighbours' states, so its weight at the Fermi level can be too high.", "These states are calculated without spin–orbit coupling, which would split Au 5d, Ba 5p and Sn 5p."], "caution": "Some of these results are doubtful; see the notes after them.", "values": {"filled_shells": {"Ba 5p": {"electrons_per_atom": 6.0, "centre_eV": -13.61, "lower_mark_eV": -13.7, "upper_mark_eV": -13.0}, "Au 5d": {"electrons_per_atom": 9.8, "centre_eV": -4.41, "lower_mark_eV": -6.2, "upper_mark_eV": -2.7}, "Sn 5s": {"electrons_per_atom": 1.6, "centre_eV": -8.05, "lower_mark_eV": -10.1, "upper_mark_eV": -1.7}, "Sn 5p": {"electrons_per_atom": 3.0, "centre_eV": -4.09, "lower_mark_eV": -7.3, "upper_mark_eV": -0.6}}, "states_at_the_fermi_level_per_eV_per_atom": 0.25, "mean_states_per_eV_per_atom_in_ranges_from_the_fermi_level": {"−1.5 to 0 eV": 0.28, "−0.3 to 0 eV": 0.24, "0 to 0.3 eV": 0.26, "0 to 1.5 eV": 0.32}, "shares_at_the_fermi_level_percent": {"Au 5d": 22, "Sn 5p": 12, "Ba 5d": 10, "Sn 5s": 2, "the rest": 53}, "states_at_the_fermi_level_per_eV_per_atom_of_its_element": {"Ba 5d": 0.33, "Au 5d": 0.066, "Sn 5s": 0.078, "Sn 5p": 0.4}}, "structure": {"cell": {"a": 5.596, "b": 12.971, "c": 7.564, "beta": 106.28}, "sites": [["Ba", "2a", 0, 0, 0], ["Au", "2c", 0, 0, 0.5], ["Au", "4e", 0.25, 0.25, 0], ["Au", "8j", 0.0783, 0.391, 0.2147], ["Au", "8j", 0.1214, 0.1851, 0.3485], ["Sn", "2d", 0, 0.5, 0.5]], "relaxed_in": "r²SCAN", "starting_structure": "a calculated one from the Alexandria database"}, "ground_state": {"method": "r²SCAN", "program": "our DFT code", "energy_above_hull_meV_per_atom": 33, "magnetic_order": "none"}, "notes_on_the_results": {"notes": ["Within 1.5 eV of the Fermi level the density of states, per eV and atom and averaged over about 0.1 eV, is highest (0.38) at +1.05 eV. Within 1.5 eV of the Fermi level it is lowest (0.23) at −1.45 eV.", "The rest of the states lies in shells that aren't named, such as most elements' outer s, or in no orbital, as between the atoms. At the Fermi level it is so large that the named shells are a poor description. Most metals' empty p shells aren't projected on, so their neighbours' counts and shares take in part of that weight."]}, "run_times": {"this_property": ["Our DFT code, r²SCAN single point with density of states, 2 runs (13 atoms, 245 k-points, 1,521-point k-mesh for the density of states): 54 s to 1.9 min each on 16 vCPUs.", "Of these, the runs added for the analysis of the shells (methods run: r²SCAN) used 14 vCPU-minutes.", "Of these, the runs added for the analysis of the Fermi level (methods run: r²SCAN) used 30 vCPU-minutes.", "A calculation may also rest on runs that weren't added for it."]}}